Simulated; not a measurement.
{"formula": "CsN3", "space_group": "I4/mcm", "property": "Seebeck coefficient against doping and temperature", "of": {"carriers": "electrons"}, "method": {"name": "Boltzmann equation at a constant relaxation time, on HSE06's bands with spin–orbit coupling, as our own script fitted them to its levels and r²SCAN's", "program": "The DFT code and BoltzTraP2 26.3.1", "known_error": "In our only tests with gaps over 1 eV in r²SCAN, on three oxides and TiCoSb, whose gaps reach 2.2 eV, it fell short of all 14 measured coefficients, typically by a third."}, "notes": ["BoltzTraP2 interpolated the bands from 113 k-points that symmetry leaves distinct, and misses further points near the edges by about 1 meV.", "Each mass is that of one parabolic band with as many electrons and the same conductivity or Seebeck coefficient.", "The values without an axis are for grains of all orientations side by side.", "While one sign of carrier conducts, the coefficient depends on how the relaxation time changes with energy, and not on its length. The second set of values has scattering in proportion to the density of states, which in doped crystals missed measurements by more, nearly always falling short, and sometimes had the wrong sign.", "Doping only moves the Fermi level in the static crystal's bands, which is crude at 10²¹ per cm³. Phonon drag and polarons are left out, and whether the crystal can be so doped or so heated isn't calculated.", "The remaining notes are on the crystal's structure and ground state.", "r²SCAN makes azides too stable beside N₂. So an azide can seem stable though the real one would release energy by giving off N₂.", "The gap in r²SCAN is typically 20 to 30% too narrow, by our tests."], "caution": "Some of these results are doubtful; see the notes after them.", "values": {"net_doping_per_cm3": [1e+18, 1e+19, 1e+20, 1e+21], "seebeck_coefficient_microvolt_per_K": {"300 K": [-596, -399, -216, -73], "600 K": [-699, -501, -306, -128], "900 K": [-749, -551, -354, -165]}, "seebeck_coefficient_with_scattering_by_density_of_states_microvolt_per_K": {"300 K": [-510, -315, -142, -57], "600 K": [-631, -434, -245, -95], "900 K": [-692, -494, -299, -122]}, "seebeck_coefficient_by_axis_microvolt_per_K": {"a": {"300 K": [-597, -401, -218, -73], "600 K": [-698, -500, -305, -125], "900 K": [-744, -546, -348, -158]}, "c": {"300 K": [-580, -383, -193, -80], "600 K": [-704, -506, -315, -174], "900 K": [-800, -602, -407, -236]}}, "conductivity_over_relaxation_time_1e18_per_ohm_m_s": {"300 K": [0.028, 0.29, 2.9, 28], "600 K": [0.028, 0.28, 2.8, 27], "900 K": [0.027, 0.27, 2.7, 26]}, "conductivity_over_relaxation_time_by_axis_1e18_per_ohm_m_s": {"a": {"300 K": [0.039, 0.39, 3.9, 39], "600 K": [0.039, 0.39, 3.9, 38], "900 K": [0.037, 0.37, 3.7, 35]}, "c": {"300 K": [0.0072, 0.072, 0.7, 5.1], "600 K": [0.0064, 0.064, 0.63, 6.3], "900 K": [0.007, 0.07, 0.7, 7.8]}}, "fermi_level_above_the_conduction_band_bottom_eV": {"300 K": [-0.11, -0.05, 0.02, 0.15], "600 K": [-0.28, -0.16, -0.03, 0.14], "900 K": [-0.47, -0.29, -0.11, 0.11]}, "conductivity_mass_in_electron_masses": {"300 K": [0.99, 0.99, 0.98, 1.0], "600 K": [1.0, 1.0, 1.0, 1.0], "900 K": [1.0, 1.0, 1.0, 1.1]}, "seebeck_mass_in_electron_masses": {"300 K": [2.2, 2.2, 2.4, 2.5], "600 K": [2.5, 2.5, 2.5, 2.5], "900 K": [2.4, 2.4, 2.4, 2.4]}, "highest_power_factor_over_relaxation_time_1e10_W_per_m_K2_s": {"300 K": 18, "600 K": 46, "900 K": 72}, "doping_at_that_power_factor_per_cm3": {"300 K": 4e+20, "600 K": 8e+20, "900 K": 1e+21}, "seebeck_coefficient_at_that_power_factor_microvolt_per_K": {"300 K": -125, "600 K": -144, "900 K": -165}, "gap_of_these_bands_eV": 5.49}, "structure": {"cell": {"a": 6.573, "c": 8.089}, "sites": [["Cs", "4a", 0, 0, 0.25], ["N", "4d", 0, 0.5, 0], ["N", "8h", 0.1267, 0.6267, 0]], "relaxed_in": "r²SCAN", "starting_structure": "a measured one from the Crystallography Open Database"}, "ground_state": {"method": "r²SCAN", "program": "dft", "energy_above_hull_meV_per_atom": 0, "magnetic_order": "none"}, "notes_on_the_results": {"notes": ["The bands are r²SCAN's, corrected by a fit to HSE06's own levels at 54 k-points. Near the edges the fit misses a point that is left out of it by about 4 meV, on average.", "The bands have a gap of 5.49 eV, against a gap of 4.65 eV in r²SCAN with spin–orbit coupling.", "Within 0.3 eV of their bottom, the conduction bands have minima at the zone-boundary point k = (0, 0, 1) (one valley), at Γ (one valley, 0.02 eV higher), at the zone-boundary point k = (0, 0, 1) (one valley, 0.06 eV higher) and at the zone-boundary point k = (0.5, 0.5, 0) (2 valleys, 0.21 eV higher). Here k is in the reciprocal axes of the conventional cell. Valleys with a barrier of under 15 meV between them count as one.", "The highest power factor is sought among the dopings of 10¹⁷ to 10²¹ per cm³ that give the coefficient the carriers' own sign, and leave the Fermi level within 0.5 eV of the gap. At 900 K it is still rising at one of those limits."]}, "run_times": {"this_property": ["r²SCAN+SOC single point with band energies, 3 runs (8 atoms, 75 k-points): from 7 s (bands at 27 k-points) to 11 s (bands at 81 k-points) on 16 vCPUs (AMD EPYC), summing to 27 s.", "r²SCAN+SOC single point with band energies, 2 runs (8 atoms, 75 k-points): 6 s (bands at 3 k-points) and 9 s (bands at 6 k-points) on 4 vCPUs (AMD EPYC).", "Gaussian-process model of a hybrid's correction to the bands, 3 runs: 1 to 2 s each on 4 vCPUs (Intel Xeon), summing to 5 s.", "HSE06+SOC single point with band energies, 2 runs (8 atoms, 3×3×3 k-mesh, light settings): 37 s (bands at 20 k-points) and 55 s (bands at 28 k-points) on 16 vCPUs (AMD EPYC).", "BoltzTraP2, band interpolation and Boltzmann transport (8 atoms, 9 bands, 113 irreducible k-points): 5 s on 4 vCPUs (Intel Xeon).", "BoltzTraP2, band interpolation and search for valleys (8 atoms, 9 bands, 113 irreducible k-points): 3 s on 4 vCPUs (Intel Xeon).", "Together these used 34 vCPU-minutes."]}}